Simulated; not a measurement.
{"formula": "La4Pt2In", "space_group": "Pbam", "property": "relaxed structure and formation energy", "method": {"name": "r²SCAN", "program": "our DFT code", "known_error": "On alloys and other crystals with few anions or none in our tests, it missed measured formation enthalpies by 0.05 eV per atom and volumes by 1.5% on average. Its competing phases and elements may have used any of our builds. Put on one zero, their energies agreed within 0.13 meV per atom in nine of ten, but about one magnetic run in fifty ended in another state."}, "notes": ["A learned potential took the relaxation's first steps, and DFT finished it. No distortion of lower symmetry was looked for, except any that an order of spins or orbitals brings, so the crystal may be unstable against one.", "The values with spin–orbit coupling rest on a further run, with no atom moved and the spins started along c. All the others leave it out. In our tests on six compounds, our DFT code and VASP differed by 0.01 eV per atom on average in the coupling's effect on the formation energy.", "The hull is built from a list of measured and predicted phases of these elements, in the same method. Most of those were relaxed by a learned potential and then loosely by DFT, which in a few left the potential's cell as it was.", "In our tests the cohesive energies of 22 transition metals missed by 0.4 eV per atom on average, and a compound carries its elements' errors in proportion.", "The states at the Fermi level are averaged over about 0.1 eV.", "A label such as La1 counts that element's sites, in the structure's order.", "The formation energy is relative to double hcp La, fcc Pt and tetragonal In.", "Our list of phases has no other structure of this formula, so none was compared."], "caution": "Some of these results are doubtful; see the notes after them.", "values": {"formation_energy_eV_per_atom": -0.863, "energy_above_hull_meV_per_atom": 100, "cohesive_energy_eV_per_atom": 5.07, "band_gap_eV": 0.0, "states_at_fermi_level_per_eV_per_atom": 0.67, "unenhanced_sommerfeld_coefficient_mJ_per_K2_per_mol_of_atoms": 1.57, "density_g_per_cm3": 8.64, "volume_Å3_per_atom": 29.11, "magnetic_order": "ferromagnetic", "kind_of_order_is_decided_in_this_method": true, "net_moment_μB_per_formula_unit": 0.85, "formation_energy_with_spin_orbit_eV_per_atom": -0.846, "band_gap_with_spin_orbit_eV": 0.0, "states_at_fermi_level_with_spin_orbit_per_eV_per_atom": 0.65, "dimensions_of_bonding": 3, "is_polar": false, "nearest_neighbours_Å": {"La–Pt": 2.9, "La–In": 3.25}, "neighbours": {"La1": "3 Pt (1 at 2.90, 1 at 2.97 and 1 at 2.98 Å), 2 In at 3.25 Å and 7 La (2 at 3.74, 4 at 3.89 and 1 at 3.95 Å)", "La2": "4 Pt (2 at 3.23 and 2 at 3.34 Å), 2 In at 3.51 and 3.52 Å and 8 La (2 at 3.74, 4 at 3.89 and 2 at 3.98 Å)", "Pt": "7 La at 2.90 to 3.34 Å and 2 In at 3.25 Å", "In": "8 La (4 at 3.25, 2 at 3.51 and 2 at 3.52 Å) and 4 Pt at 3.25 Å"}, "lowest_mixture_of_other_formulas": [{"formula": "La12Pt7In", "space_group": "I4/mcm", "share_of_atoms": 0.762, "formation_energy_eV_per_atom": -1.021, "structure_is_by_analogy": true}, {"formula": "LaIn", "space_group": "I4/mmm", "share_of_atoms": 0.124, "formation_energy_eV_per_atom": -0.66, "structure_is_from": "our own calculations"}, {"formula": "La11Pt4In9", "space_group": "Cmmm", "share_of_atoms": 0.114, "formation_energy_eV_per_atom": -0.903, "structure_is_by_analogy": true}], "energy_above_that_mixture_meV_per_atom": 100}, "structure": {"cell": {"a": 7.518, "b": 10.917, "c": 4.965}, "sites": [["La", "4g", 0.2406, 0.4276, 0], ["La", "4h", 0.1205, 0.6895, 0.5], ["Pt", "4g", 0.1058, 0.1785, 0], ["In", "2b", 0, 0, 0.5]], "relaxed_in": "r²SCAN", "before_relaxation": {"source": "a calculated one from the Alexandria database", "space_group": "Pbam", "cell": {"a": 7.58, "b": 11.051, "c": 4.833}, "sites": [["La", "4g", 0.2316, 0.4292, 0], ["La", "4h", 0.1289, 0.6928, 0.5], ["Pt", "4g", 0.0995, 0.1779, 0], ["In", "2b", 0, 0, 0.5]]}}, "notes_on_the_results": {"notes": ["DFT often gives a metal weak moments that the real one lacks, so this one's may not be real."]}, "run_times": {"relaxation_and_ground_state": ["The learned potential PET-MAD, first guess at the structure, which DFT may not use (14 atoms): 11 s on 4 vCPUs (AMD EPYC).", "Our DFT code, r²SCAN single point, 2 runs (14 atoms): 24 s (96 k-points, light settings) and 1.7 min (45 k-points, spin-polarised) on 4 vCPUs (Intel Xeon).", "Our DFT code, r²SCAN single point, 9 runs (14 atoms): from 25 s to 76 s (both of those: 96 k-points, spin-polarised, light settings) on 16 vCPUs, summing to 7.4 min.", "Our DFT code, r²SCAN relaxation, 2 runs (14 atoms, 96 k-points): 25 s (5 steps) and 1.8 min (spin-polarised, 8 steps) on 16 vCPUs (Intel Xeon).", "Our DFT code, r²SCAN single point with band energies (14 atoms, 240 k-points, bands at 138 k-points, spin-polarised): 2.4 min on 16 vCPUs (Intel Xeon).", "Our DFT code, r²SCAN single point with density of states (14 atoms, 72 k-points, 576-point k-mesh for the density of states, spin-polarised): 92 s on 16 vCPUs (Intel Xeon).", "Our DFT code, r²SCAN+SOC single point with density of states (14 atoms, 72 k-points, 576-point k-mesh for the density of states): 5.1 min on 16 vCPUs (Intel Xeon).", "Together these used 5.1 vCPU-hours."]}}